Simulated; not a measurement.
{"formula": "Cr", "space_group": "Im-3m", "property": "surface energy and work function", "of": {"face": "(1 1 0)", "termination": "Cr, with Cr at 2.09 Å beneath it as cut"}, "method": {"name": "r²SCAN on a slab", "program": "dft", "known_error": "In our r²SCAN tests on four faces of Fe and Ni, work functions were 0.25 to 1.0 eV too low, and Fe's mean surface energy matched measurement; other magnets' are untested."}, "notes": ["The slab was started in the crystal's magnetic order, and no other was tried at the face.", "The surface stress is rough: in our test on one face of a metal, it went from 0.8 to 1.9 N/m with the mesh and the thickness.", "The moments are sizes, for each element's outermost atoms, however deep those lie. Each is within a sphere whose radius is about 0.4 of its atom's shortest bond, so a change in that bond at the face changes the value by that alone.", "The cut breaks 64.5 Cr–Cr (2.56 to 2.96 Å) bonds per nm², for the two new faces together.", "The slab is bare and stoichiometric. A learned potential (PET-OMat) chose its cut and starting positions, from which r²SCAN relaxed it. A reconstruction may have been missed, and no other thickness was tried.", "The remaining notes are on the crystal's structure and ground state.", "r²SCAN can give a metal moments that are too large, or that the real one lacks, and can choose the wrong order.", "r²SCAN's large moments on Cr made several metals' volumes over 5% too large in our tests."], "caution": "The crystal's structure or ground state is in some doubt; see the notes after the results.", "values": {"surface_energy_J_per_m2": 2.79, "work_function_eV": 4.66, "tensile_surface_stress_averaged_over_directions_N_per_m": -1.1, "outer_atoms_move_out_from_slab_middle_A": {"Cr": -0.01}, "moment_within_spheres_of_topmost_atoms_μB": {"Cr": 3.04}, "their_moment_within_spheres_in_the_crystal_μB": {"Cr": 2.51}}, "measured": ["The measured work function is 4.5 ± 0.15 eV, at room temperature, by photoelectric yield, on a polycrystalline film (Eastman, Physical Review B, 1970).", "A measured value depends on the face, and on how clean and flat the surface was.", "Measured on Cr (Im-3m): mean surface energy 2.3 J/m² (solid-vapor, at the melting point).", "Measured on Cr (bcc, Im-3m): mean surface energy 2.2 J/m².", "Measured on Cr (Im-3m): work function 4.5 eV.", "Measured on Cr (Im-3m): work function 4.58 eV (zero-temperature intercept of linear fit in T)."], "structure": {"cell": {"a": 2.961}, "sites": [["Cr", "2a", 0, 0, 0]], "relaxed_in": "r²SCAN", "starting_structure": "a measured one from the Crystallography Open Database", "slab": {"atoms": 14, "thickness_A": 14.7, "surface_cell": {"a": 2.96, "b": 4.19, "gamma": 90.0}}}, "ground_state": {"method": "r²SCAN", "program": "dft", "energy_above_hull_meV_per_atom": 0, "magnetic_order": "antiferromagnetic"}, "notes_on_the_results": {"notes": ["The remaining notes are on the crystal's structure and ground state.", "Its volume ends 8% larger than in the measured structure from which it began, which is beyond the usual error.", "Learned potentials relaxed some other structures of this formula and put them higher, and DFT didn't calculate them, so one may still be lower."]}, "run_times": {"this_property": ["The learned potential PET-OMat, first guess at the structure, which DFT may not use (2 atoms): 11 s on 4 vCPUs (Intel Xeon).", "The learned potential PET-OMat, screening and relaxations of candidate slabs, 3 runs (at most 96 atoms): from 15 s (1 face) to 39 s (7 faces) on 16 vCPUs (AMD EPYC), summing to 82 s.", "r²SCAN relaxation in a fixed cell, 3 runs (spin-polarised, cell with vacuum): from 32 s (14 atoms, 117 k-points, 4 steps) to 85 s (18 atoms, 72 k-points, 5 steps) on 16 vCPUs (AMD EPYC), summing to 2.7 min.", "r²SCAN single point, 3 runs (spin-polarised, cell with vacuum): from 28 s (10 atoms, 361 k-points) to 47 s (18 atoms, 143 k-points) on 16 vCPUs (AMD EPYC), summing to 1.9 min.", "r²SCAN single point, 3 runs (2 atoms, spin-polarised): from 17 s (7,942 k-points) to 2.4 min (7,722 k-points) on 4 vCPUs (AMD EPYC), summing to 3.5 min.", "Together these used 1.8 vCPU-hours.", "These runs were for 3 cuts of its faces together."]}}